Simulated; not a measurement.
{"formula": "Sr3SbN", "space_group": "Pm-3m", "property": "Seebeck coefficient against doping and temperature", "of": {"carriers": "holes"}, "method": {"name": "Boltzmann equation at a constant relaxation time, on HSE06's bands with spin–orbit coupling, as our own script fitted them to its levels and r²SCAN's", "program": "The DFT code and BoltzTraP2 26.3.1", "known_error": "In our tests on 16 doped crystals with gaps under 1 eV in r²SCAN, it missed 66 measured coefficients by 20 μV/K in the median, and nine in ten by under 70."}, "notes": ["BoltzTraP2 interpolated the bands from 54 k-points that symmetry leaves distinct, and misses further points near the edges by about 1 meV.", "Each mass is that of one parabolic band with as many holes and the same conductivity or Seebeck coefficient. Those are of the holes alone, and count the undoped crystal's own among them.", "While one sign of carrier conducts, the coefficient depends on how the relaxation time changes with energy, and not on its length. The second set of values has scattering in proportion to the density of states, which in doped crystals missed measurements by more, nearly always falling short, and sometimes had the wrong sign.", "Doping only moves the Fermi level in the static crystal's bands, which is crude at 10²¹ per cm³. Phonon drag and polarons are left out, and whether the crystal can be so doped or so heated isn't calculated.", "The remaining notes are on the crystal's structure and ground state.", "Without spin–orbit coupling, a narrow gap in r²SCAN+rVV10 of a compound of Sb, Te, Hg or Tl can be too wide as well as too narrow."], "caution": "Some of these results are doubtful; see the notes after them.", "values": {"net_doping_per_cm3": [1e+18, 1e+19, 1e+20, 1e+21], "seebeck_coefficient_microvolt_per_K": {"300 K": [387, 199, 68, 30], "600 K": [492, 298, 138, 61], "900 K": [494, 372, 198, 91]}, "seebeck_coefficient_with_scattering_by_density_of_states_microvolt_per_K": {"300 K": [325, 143, 22, 2], "600 K": [418, 225, 62, 6], "900 K": [408, 281, 105, 13]}, "conductivity_over_relaxation_time_1e18_per_ohm_m_s": {"300 K": [0.088, 0.85, 6.6, 40], "600 K": [0.073, 0.71, 6.0, 39], "900 K": [0.067, 0.6, 5.4, 37]}, "undoped_seebeck_coefficient_microvolt_per_K": {"600 K": -84, "900 K": -85}, "undoped_seebeck_coefficient_with_scattering_by_density_of_states_microvolt_per_K": {"600 K": -62, "900 K": -102}, "undoped_conductivity_over_relaxation_time_1e18_per_ohm_m_s": {"600 K": 0.001, "900 K": 0.03}, "undoped_carriers_of_each_sign_per_cm3": {"600 K": 6300000000000000.0, "900 K": 2.1e+17}, "fermi_level_below_the_valence_band_top_eV": {"300 K": [-0.05, 0.02, 0.15, 0.44], "600 K": [-0.17, -0.04, 0.12, 0.42], "900 K": [-0.31, -0.13, 0.08, 0.4]}, "conductivity_mass_in_electron_masses": {"300 K": [0.32, 0.33, 0.43, 0.7], "600 K": [0.39, 0.4, 0.47, 0.72], "900 K": [0.46, 0.47, 0.52, 0.76]}, "seebeck_mass_in_electron_masses": {"300 K": [0.44, 0.44, 0.5, 0.99], "600 K": [0.49, 0.5, 0.59, 1.0], "900 K": [0.59, 0.6, 0.68, 1.1]}, "highest_power_factor_over_relaxation_time_1e10_W_per_m_K2_s": {"300 K": 4.1, "600 K": 15, "900 K": 31}, "doping_at_that_power_factor_per_cm3": {"300 K": 4e+20, "600 K": 6e+20, "900 K": 1e+21}, "seebeck_coefficient_at_that_power_factor_microvolt_per_K": {"300 K": 44, "600 K": 74, "900 K": 91}, "with_a_coefficient_of_at_least_100_microvolt_per_K": {"highest_power_factor_over_relaxation_time_1e10_W_per_m_K2_s": {"300 K": 3.7, "600 K": 13, "900 K": 30}, "doping_at_that_power_factor_per_cm3": {"300 K": 2e+19, "600 K": 3e+20, "900 K": 8e+20}, "seebeck_coefficient_at_that_power_factor_microvolt_per_K": {"300 K": 138, "600 K": 101, "900 K": 100}}, "gap_of_these_bands_eV": 0.86}, "structure": {"cell": {"a": 5.162}, "sites": [["Sr", "3c", 0, 0.5, 0.5], ["Sb", "1a", 0, 0, 0], ["N", "1b", 0.5, 0.5, 0.5]], "relaxed_in": "r²SCAN+rVV10", "starting_structure": "a calculated one from the Materials Project"}, "ground_state": {"method": "r²SCAN+rVV10", "program": "dft", "energy_above_hull_meV_per_atom": 0, "magnetic_order": "none"}, "notes_on_the_results": {"notes": ["The bands are r²SCAN's, corrected by a fit to HSE06's own levels at 51 k-points. Near the edges the fit misses a point that is left out of it by about 3 meV, on average.", "The bands have a gap of 0.86 eV, against a gap of 0.50 eV in r²SCAN with spin–orbit coupling.", "Within 0.3 eV of their top, the valence bands have maxima at Γ (one valley, shared by 2 bands) and at Γ (one valley, 0.21 eV lower).", "The undoped crystal's own electrons and holes change the coefficient by 10 μV/K or more up to 10¹⁸ per cm³ at 900 K, and the second set's often at heavier doping and lower temperature too. Those values hang on the gap, and on giving electrons and holes the same relaxation time.", "The undoped values hang on the gap, and the coefficient above all on the assumption that electrons and holes have the same relaxation time. At 600 K they hold only for a perfect crystal, since a real one's defects can outnumber so few carriers. At 300 K the gap is too wide for the sums to give them.", "The highest power factor is sought among the dopings of 10¹⁷ to 10²¹ per cm³ that give the coefficient the carriers' own sign, and leave the Fermi level within 0.5 eV of the gap. At 900 K it is still rising at one of those limits. At 300, 600 and 900 K its coefficient is under 100 μV/K in size, so the carriers' own conduction of heat would leave a poor thermoelectric.", "The remaining notes are on the crystal's structure and ground state.", "Learned potentials relaxed some other structures of this formula and put them higher, and DFT didn't calculate them, so one may still be lower."]}, "run_times": {"this_property": ["r²SCAN single point, 2 runs (5 atoms): 4 s (5×5×5 k-mesh) and 8 s (7×7×7 k-mesh) on 4 vCPUs (AMD EPYC).", "r²SCAN single point with band energies, 2 runs (5 atoms, 256 k-points): 6 s (bands at 2 k-points) and 10 s (bands at 44 k-points) on 4 vCPUs (AMD EPYC).", "r²SCAN+SOC single point with band energies, 5 runs (5 atoms, 128 k-points): from 12 s (bands at 3 k-points) to 18 s (bands at 33 k-points) on 4 vCPUs, summing to 74 s.", "Gaussian-process model of a hybrid's correction to the bands, 3 runs: 1 s each on 4 vCPUs (AMD EPYC), summing to 3 s.", "HSE06+SOC single point with band energies, 2 runs (5 atoms, 54 k-points, light settings): 63 s (bands at 15 k-points) and 85 s (bands at 28 k-points) on 16 vCPUs (AMD EPYC).", "BoltzTraP2, band interpolation and Boltzmann transport (5 atoms, 10 bands, 54 irreducible k-points): 7 s on 4 vCPUs (AMD EPYC).", "BoltzTraP2, band interpolation and search for valleys (5 atoms, 10 bands, 54 irreducible k-points): 5 s on 4 vCPUs (AMD EPYC).", "Together these used 47 vCPU-minutes."]}}